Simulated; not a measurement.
{"formula": "SrBe2N2", "space_group": "I4/mcm", "property": "point defect", "of": {"defect": "Al on Be's site"}, "method": {"name": "r²SCAN supercell at one k-point, searched from several starting structures in PBEsol, relaxed in VASP, given its energies by single points in our DFT code, corrected for its size, and set against HSE06's band edges", "program": "VASP 6.6.1 for the supercells' structures, with our DFT code for their energies, our DFT code for the band edges and the permittivity, and pydefect 0.10.1 for the correction", "known_error": "Twenty donors' levels were 0.15 eV from measured ones on average, but the seven deeper than 0.1 eV were 0.4 off and the worst 1.4; formation energies were 0.5 eV off for Schottky and Frenkel pairs, nearly all in halides, and a like calculation of neutral oxygen vacancies was 0.8 eV off. All those tests but the oxygen vacancies' had VASP's energies for the supercells, and not our DFT code's. The cells weren't relaxed again in our DFT code, which would usually change the energies only slightly."}, "notes": ["Charges from +1 to −1 were calculated, in a supercell of 80 atoms whose images lie 10.9 Å apart. There, at one mean-value k-point, away from Γ, VASP relaxed eleven defect structures with PBEsol, and then, with r²SCAN, the best at each charge that the defect held. A relaxation stops, often at its first step in the second functional, once it is predicted to gain under 4 meV more in the first or 8 meV in the second, and that gain is counted. One that runs out of steps may have up to 50 meV left. The size correction (after Kumagai and Oba) uses a static permittivity of 10.3 to 15.2 by axis.", "The remaining notes are on the crystal's structure and ground state.", "The gap in r²SCAN is typically 20 to 30% too narrow, by our tests."], "caution": "Some of these results are doubtful; see the notes after them.", "structure": {"cell": {"a": 5.598, "c": 7.564}, "sites": [["Sr", "4a", 0, 0, 0.25], ["Be", "8h", 0.127, 0.627, 0], ["N", "8h", 0.3321, 0.8321, 0]], "relaxed_in": "r²SCAN", "starting_structure": "a measured one from the Crystallography Open Database"}, "values": {"host_band_gap_eV": 3.06, "stable_charges": null, "transition_levels": [{"charges": "+1/0", "above_valence_band_eV": null, "below_conduction_band_eV": null}], "formation_energy_with_fermi_level_at_valence_band_top_eV": {"+1": -0.74, "0": null}, "formation_energy_with_fermi_level_in_mid_gap_eV": 0.8, "growth_for_these_energies": {"favours_the_defect": "most", "chemical_potentials_from_elements_at_0_K_eV": {"Al": -0.51, "Be": -0.3}, "in_equilibrium_with": ["elemental Sr", "solid AlN from the Materials Project"]}}, "ground_state": {"method": "r²SCAN", "program": "our DFT code", "energy_above_hull_meV_per_atom": 0, "magnetic_order": "none"}, "notes_on_the_results": {"notes": ["Aligned by the mean electrostatic potential, HSE06's valence-band top lies 0.67 eV below r²SCAN's, and its conduction-band bottom 0.07 eV above r²SCAN's, whose gap is 2.33 eV with the supercell's settings. Unless it is said below, a deep level stays put while those edges move, so its depth changes by that edge's shift.", "The formation energies and levels are from single points in our DFT code with r²SCAN, at the same k-point, on the structures that VASP relaxed: the perfect cell's and the defect's at charges of +1, 0 and −1. The elements' energies are our DFT code's too, as the chemical potentials are. The structures, the spins, the orbitals that decide which states count and the trapped electron's binding are VASP's. So are r²SCAN's own gap and band edges above.", "The level (+1/0) isn't settled: at a charge of 0, the search for a trapped electron found only one that has at most a quarter of its orbital on any one atom, and whose depth this method can't give. Such a carrier can still be a small polaron that one atom shares with its neighbours. By r²SCAN or r²SCAN+rVV10, with the self-interaction taken out, most that we examined had over two thirds of their orbital on seven atoms. Whatever that state's energy, the charges +1 and −1 cross 3.00 eV above the valence-band top and 0.07 eV below the conduction-band bottom, so the donor level is at least that deep.", "At a charge of +1, it has 3 N at 1.73 to 1.77 Å, where Be had 3 N at 1.62 to 1.67 Å. At a charge of −1, it has 3 N at 1.85 Å and 1 Be at 2.13 Å, where Be had 3 N at 1.62 to 1.67 Å and 1 Be at 2.01 Å, and lies 0.4 Å off the site.", "At a charge of −1 the extra electrons spread widely from each of the search's usual starting structures that settled in PBEsol, whose conduction band lies too low. So four distorted starting structures were relaxed again at a k-point where that band lies 0.38 eV higher. The lowest structure that kept those electrons localised was relaxed in r²SCAN at the usual k-point, and kept them there too.", "These further numbers aren't settled. A state at a charge of 0 isn't counted, since a carrier might trap itself more deeply. If it is counted, then by r²SCAN's own states, at +1, 0 and −1, (+1/0) lies 0.21 eV below the conduction-band bottom. At a charge of 0 the search for a trapped electron found one that is bound by 0.48 eV, but only 17% of it lies on its leading atom. The distortion that traps the electron costs 1.03 eV, so that its light would peak at 1.55 eV.", "Whether a charge more negative than 0 is stable isn't known, since that turns on an energy that this method can't give.", "These numbers aren't settled, and are only for information. The charges that came out stable are +1 and −1. With the Fermi level at the valence-band top, the formation energy came out at 2.29 eV or less at a charge of 0 and 5.26 eV at −1. A bound isn't a run's energy, but that of the next charge with a weakly bound carrier added. Counted from the valence-band top, the runs put the level (+1/−1) at 3.00 eV.", "N₂ is taken as no richer than at 1000 K and 1 bar, and all else is at 0 K. With the Fermi level less than 0.74 eV above the valence-band top its energy is below zero, so it would form until it had pushed the Fermi level back.", "Only the nearest neighbours are listed, so longer bonds may be left out. HSE06 often makes so wide a gap too narrow, by a few tenths of an eV or, in the widest, by over 2 eV, so levels may lie further from one edge or both than is given, and one just inside the true gap may be missed. The edges' error also passes into the formation energies of charged states, and of those with a shallow or localised carrier."]}, "run_times": {"this_property": ["Our DFT code, r²SCAN single point (10 atoms, 75 k-points): 5 s on 4 vCPUs (Intel Xeon 6975P-C).", "Our DFT code, HSE06 single point with band energies (10 atoms, 75 k-points, bands at 6 k-points): 44 s on 16 vCPUs (AMD EPYC).", "Our DFT code, r²SCAN single point with band energies (10 atoms, 6×6×6 k-mesh, bands at 4 k-points): 7 s on 4 vCPUs (Intel Xeon 6975P-C).", "Our DFT code, r²SCAN DFPT Γ-point phonons, permittivity and Born charges with their ground state (10 atoms, 5×5×5 k-mesh, further k-points of its own for the field's response): 14 s on 16 vCPUs (AMD EPYC).", "pydefect, finite-size charge corrections, 14 runs: 2 to 3 s each on 4 vCPUs (AMD EPYC), summing to 31 s.", "Our DFT code, r²SCAN single point, 4 runs (80 atoms, 1 k-point): from 41 s (charged cell) to 86 s (spin-polarised) on 4 vCPUs (Intel Xeon), summing to 3.6 min.", "Its runs, timed or not, include those on the perfect crystal, and any on an element, but not those behind its hull of competing phases."]}}